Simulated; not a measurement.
{"formula": "BaAuSeF", "space_group": "Cmme", "property": "large polarons", "method": {"name": "r²SCAN, by Fröhlich's model and Feynman's solution of it, from the band masses, the Born charges and the vibrations at Γ", "program": "dft", "known_error": "In our tests on six simple semiconductors and halides, the electrons' coupling lay within 20% of the value that follows from measurements in five (listed by Devreese, arXiv:cond-mat/0004497) and was half of it in CuCl (whose measured phonon we took from memory), and holes, edges of d or f bands and compounds of Pb, Bi or Po weren't tested."}, "notes": ["Spin–orbit coupling is left out. Where an edge is made of the levels of Au or Se, other than s levels, it can change that carrier's mass severalfold, and the other values change with the mass.", "Masses are in electron masses, at the polar phonons' energy from each band edge, and α is the Fröhlich coupling. The model leaves out short-range forces, which can trap a carrier whatever its α.", "Here k is in the reciprocal vectors of the cell that is given.", "The remaining notes are on the crystal's structure and ground state.", "In our tests on compounds of Rh, Ir, Pd, Pt or Au with oxygen or a halogen, the gap in r²SCAN was typically 30 to 50% narrower than HSE06's, which may itself be too wide.", "With spin–orbit coupling a gap in r²SCAN is usually too narrow, so it needn't be nearer the real one than the gap without."], "values": {"electron_frohlich_coupling": 1.94, "electron_polaron_binding_meV": 49, "electron_polaron_mass_m_e": 0.76, "hole_frohlich_coupling": 1.98, "hole_polaron_binding_meV": 50, "hole_polaron_mass_m_e": 0.74, "mean_longitudinal_polar_phonon_meV": 24}, "structure": {"cell": {"a": 6.34, "b": 6.42, "c": 9.298}, "sites": [["Ba", "4g", 0, 0.25, 0.3456], ["Au", "4c", 0, 0, 0], ["Se", "4g", 0, 0.25, 0.7991], ["F", "4b", 0.25, 0, 0.5]], "relaxed_in": "r²SCAN", "starting_structure": "a guess, made by putting other elements into another crystal's structure, and relaxing or resizing it with learned potentials"}, "ground_state": {"method": "r²SCAN", "program": "dft", "energy_above_hull_meV_per_atom": 0, "magnetic_order": "none"}, "notes_on_the_results": {"notes": ["ε∞ is 5.29 and ε₀ is 11.0, and 1/ε∞ − 1/ε₀, as a mean over directions, is 0.0994. The longitudinal polar modes that screen most lie between 10 and 38 meV. One mean stands for them only roughly.", "Electrons, at a point near k = (0, 0, 0.11): the conductivity mass is 0.49, and α uses ⟨√m⟩² = 0.59. Summed over the polar modes, α is 1.94, and with a mean phonon of 24 meV the length √(ħ/2mω) is 16.3 Å. The polaron is bound by 48.6 meV, and its mass is 0.76. With the band's anisotropy, the coupling is taken to add to the polaron's mass as α = 2.29 would in a round band. By direction and band, the masses run from about 0.23 to 1.6 or more, so one mass stands for them only roughly. Another valley at the zone-boundary point k = (0, 1, 0), 0.08 eV further from the gap, is left out.", "Holes, at the zone-boundary point k = (0, 0, 0.5): the conductivity mass is 0.43, and α uses ⟨√m⟩² = 0.57. Summed over the polar modes, α is 1.98, and with a mean phonon of 25 meV the length √(ħ/2mω) is 16.5 Å. The polaron is bound by 50.0 meV, and its mass is 0.74. With the band's anisotropy, the coupling is taken to add to the polaron's mass as α = 2.65 would in a round band. By direction and band, the masses run from about 0.28 to 7.8 or more, so one mass stands for them only roughly. At a point near k = (0, 0, 0.11) the valence bands are within 0.02 eV of this edge, which a parabola with that conductivity mass wouldn't be, so the holes' values are rough."]}, "run_times": {"this_property": ["r²SCAN DFPT Γ-point phonons, permittivity and Born charges with their ground state (8 atoms, 72 k-points, further k-points of its own for the field's response): 43 s on 16 vCPUs (AMD EPYC).", "r²SCAN single point with band energies, 6 runs (8 atoms, 48 k-points): from 7 s (bands at 1 k-point) to 20 s (bands at 106 k-points) on 4 vCPUs (AMD EPYC), summing to 69 s.", "Together these used 16 vCPU-minutes."]}}